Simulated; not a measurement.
{"formula": "Cd3ZnO4", "space_group": "Pmn2_1", "property": "point defect", "of": {"defect": "In on Cd's site", "site": ["Cd", "4b", 0.2477, 0.3307, 0.498]}, "method": {"name": "DD-RSH-CAM supercell at one k-point, with the atoms held where r²SCAN left them after a search in PBEsol, and corrected for its size", "program": "VASP 6.6.1, with our DFT code for the band gap and the permittivities, and pydefect 0.10.1 for the correction", "known_error": "Seventeen donors' levels were 0.19 eV from measured ones on average, but the six deeper than 0.1 eV were 0.4 off and the worst 1.7."}, "notes": ["Only the nearest neighbours are listed, so longer bonds may be left out.", "The remaining notes are on the crystal's structure and ground state.", "The gap of an oxide of Zn, Cd, In or tetravalent Sn in r²SCAN is often half the real one."], "caution": "Some of these results are doubtful; see the notes after them.", "values": {"host_band_gap_eV": 1.91, "stable_charges": [1, 0], "further_charges_may_be_stable": true, "transition_levels": [{"charges": "+1/0", "above_valence_band_eV": 1.9, "below_conduction_band_eV": 0.01, "kind": "shallow donor"}]}, "structure": {"cell": {"a": 7.052, "b": 6.117, "c": 5.57}, "sites": [["Cd", "2a", 0, 0.1581, 0], ["Cd", "4b", 0.2477, 0.3307, 0.498], ["Zn", "2a", 0, 0.8292, 0.4963], ["O", "2a", 0, 0.1361, 0.6028], ["O", "2a", 0, 0.8259, 0.1433], ["O", "4b", 0.233, 0.6771, 0.6003]], "relaxed_in": "r²SCAN", "starting_structure": "a calculated one from the Alexandria database"}, "ground_state": {"method": "r²SCAN", "program": "our DFT code", "energy_above_hull_meV_per_atom": 62, "magnetic_order": "none"}, "notes_on_the_results": {"notes": ["Those differ slightly, which adds to the error of any difference between the runs, and can by itself fail a check.", "Charges from +1 to −1 were calculated, in a supercell of 64 atoms whose images lie 10.9 Å apart. There, at one mean-value k-point, away from Γ, VASP relaxed eleven defect structures with PBEsol, and then, with r²SCAN, the best at each charge that the defect held. A relaxation stops, often at its first step in the second functional, once it is predicted to gain under 4 meV more in the first or 8 meV in the second, and that gain is counted. One that runs out of steps may have up to 50 meV left. The size correction (after Kumagai and Oba) uses a static permittivity of 10.8 to 11.8 by axis, from our DFT code's perturbation theory with r²SCAN. That functional gives this crystal a direct gap of only 0.27 eV, so the permittivity is a rough one, from a coarse k-mesh that avoids the points of high symmetry. Of two sites it is on the one that is lowest at a charge of +1, by 0.03 eV in PBEsol. Its other charges were started only there, and on another site its levels may differ.", "VASP then ran DD-RSH-CAM on two of the defect's structures and on the perfect cell, with the atoms held. Those are the states that were stable in r²SCAN or might become so, and the hybrid hasn't tested any other charge. The valence-band top is the perfect cell's highest level, moved by r²SCAN's step from its k-point to the true top, and the gap of 1.9 eV is DD-RSH-CAM's by our DFT code. DD-RSH-CAM's share of exact exchange falls from 100% at short range to 14% at long range, which is the inverse of the crystal's electronic permittivity, and is half way between at 0.4 Å.", "As the Fermi level rises through the gap, the defect's charge goes from +1 to 0. (+1/0) is shallow: no deeper state of its electron was found, and a hydrogen-like model with a calculated band mass of 0.11 free-electron masses binds it by roughly 0.012 eV. No negative state was found to be stable in the gap.", "Counting from the valence-band top, the study from r²SCAN's energies, in HSE06's gap of 1.3 eV, has (+1/0) shallow, about 0.012 eV from the conduction-band bottom by a hydrogen-like model.", "At a charge of +1, it has 4 O at 2.04 to 2.08 Å, where Cd had 4 O at 2.18 to 2.22 Å.", "In DD-RSH-CAM some of the charge is in a band at a charge of 0, so that state is left out.", "At a charge of −1 the extra electrons spread widely from each of the search's usual starting structures that settled in PBEsol, whose conduction band lies too low. So four distorted starting structures were relaxed again at a k-point where that band lies 0.90 eV higher. None gave a settled structure with those electrons localised in the gap. A DX centre isn't ruled out.", "These further numbers aren't settled. A state at a charge of 0 isn't counted, since some of the charge is in a band. If it is counted, then by DD-RSH-CAM's own states, at +1 and 0, (+1/0) lies 0.51 eV inside the conduction band. The energy of so spread an electron depends on the cell. At its one k-point, the perfect crystal's lowest empty level lies 0.94 eV above the conduction-band bottom, and the electron gains up to 0.27 eV by exchange with itself.", "A shallow level's depth isn't the hybrid's own, since the model takes its mass and permittivity from the study in r²SCAN. In our tests on nine oxides of Zn, Cd or main-group metals, DD-RSH-CAM's gap was always wider than the measured one, by 0.7 eV on average. So this gap may be too wide, and levels may lie nearer one edge or both than is given."]}, "run_times": {"this_property": ["Our DFT code, r²SCAN DFPT permittivity and Born charges with their ground state (16 atoms, 160 k-points, 990-point k-mesh for the density and further k-points of its own for the field's response): 2.2 min on 16 vCPUs (AMD EPYC).", "Our DFT code, RPA@r²SCAN dielectric matrix at one q-point with its ground state (16 atoms, 2 k-points, 1,002 empty bands, 150 eV screening cutoff): 21 s on 16 vCPUs (AMD EPYC).", "Our DFT code, DD-RSH-CAM single point (16 atoms, 64 k-points): 3.0 min on 16 vCPUs (AMD EPYC).", "Our DFT code, r²SCAN single point (16 atoms, 48 k-points): 9 s on 4 vCPUs (AMD EPYC 9R45).", "Our DFT code, HSE06 single point (16 atoms, 64 k-points): 3.6 min on 16 vCPUs (AMD EPYC 7R43).", "Our DFT code, r²SCAN single point with band energies (16 atoms, 72 k-points, bands at 4 k-points): 23 s on 4 vCPUs (Intel Xeon 6975P-C).", "Our DFT code, r²SCAN DFPT permittivity and Born charges with their ground state (16 atoms, 36 k-points): 8.4 min on 4 vCPUs (AMD EPYC 9R45).", "Our DFT code, r²SCAN DFPT Γ-point phonons with their ground state (16 atoms, 36 k-points): 23 min on 16 vCPUs (AMD EPYC).", "pydefect, finite-size charge corrections, 11 runs: 1 to 3 s each on 4 vCPUs (AMD EPYC), summing to 22 s.", "Its runs, timed or not, include those on the perfect crystal, and the semilocal search for the defect's structures."]}}